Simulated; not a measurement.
{"material": "amorphous Ti₅₇Zr₃₃Si₁₀", "family": "amorphous metals", "design": {"base": "Ti", "second": "Zr", "second_percent": 33, "third": "Si", "third_percent": 10, "fourth": null, "fourth_percent": 0}, "nominal_atomic_percent": {"Si": 10.0, "Ti": 57.0, "Zr": 33.0}, "method": "One cell of this glass, which learned potentials quenched from the melt and DFT then relaxed. One cell's values scatter about the glass's. So fast a quench leaves more disorder than a real glass has, and the composition may really crystallise or unmix. VASP then calculated the cells in r²SCAN at one k-point, without spin. A cell counts as relaxed if no force is over 0.15 eV/Å. For the moduli, our DFT code relaxed the atoms of this cell further, to a tolerance of 0.01 eV/Å, in r²SCAN at one k-point, at VASP's volume and with spin treated as in VASP. Atoms moved by up to 0.62 Å, so the moduli are of a slightly different structure from the other values'. Our DFT code then relaxed the atoms again under each of six strains, at ±1%. A cell gives no moduli if an atom then moves by over 0.15 Å. One k-point is coarse for a metal, so a finer mesh could move the moduli either way. The moduli are Voigt's averages, an upper bound. Neighbours are counted within the mean of their solid-angle shells, and their means are over the atoms. The mean bond length averages each kind of bond's median. The formation energy is from the elements' crystals and molecules, whose runs had their own cutoff and k-meshes, with no correction.", "check_against_measurements": {"summary": "Against measurements on amorphous metals, this method's mean error, and its root-mean-square error in a change, were: density 3% high and 9% (31 cases); Young's modulus 9% low and 17% (58 cases, and 2 with no value). Over amorphous materials of all sorts, they were 1% high and 2% for 50 bond lengths, and 1% high and 13% for 53 coordination numbers. No formation energy or thermal conductivity was compared. Magnetisations were compared almost only for alloys rich in Fe, Co and Ni. The spins start parallel, so a dilute alloy can keep a moment here and really be no ferromagnet, as Co₄₅Y₅₅ did, with 0.12 T. Moduli for which DFT relaxed the atoms under strain, as here, weren't compared with measurements. In those that were, a learned potential proposed how the atoms shift, which relaxes them less fully, and so gives stiffer values. So this record's method is probably further below measured moduli, on average, than that comparison shows.", "properties": {"density": {"bar": "missed, with an error in a change of 9%, against a bar of 5.5% and 80% for predicting no change", "least_change_taken_as_resolved": "10%"}, "Young's modulus": {"bar": "unchecked", "least_change_taken_as_resolved": "22%"}}}, "atoms_in_the_cell": {"Si": 10, "Ti": 57, "Zr": 33}, "density_g_per_cm3": 5.316, "youngs_modulus_gpa": 80.986, "mean_coordination": 12.22, "mean_bond_length_angstrom": 2.991, "formation_energy_ev_per_atom": -0.078, "bulk_modulus_gpa": 106.79, "shear_modulus_gpa": 29.479, "failures": [], "structure_from_the_learned_potential": {"cubic_cell_side_angstrom": 12.357, "positions_angstrom": {"Si": [[11.806, 1.958, 8.246], [10.178, 7.969, 4.775], [5.734, 0.068, 1.52], [9.925, 4.419, 11.118], [3.587, 12.32, 7.851], [11.608, 0.778, 11.579], [5.94, 8.848, 4.607], [6.531, 6.951, 0.957], [3.019, 2.879, 10.436], [6.727, 8.512, 9.705]], "Ti": [[3.334, 10.328, 0.669], [7.876, 8.746, 12.048], [7.504, 4.231, 0.155], [11.532, 9.591, 6.44], [11.228, 0.136, 6.109], [4.565, 5.296, 1.134], [10.976, 7.317, 2.199], [5.608, 10.867, 8.817], [7.925, 3.769, 5.007], [0.014, 2.299, 1.458], [6.368, 3.238, 7.152], [11.533, 6.606, 6.684], [1.218, 10.694, 4.852], [5.137, 3.404, 11.647], [5.085, 4.451, 4.926], [10.151, 5.402, 4.442], [7.02, 1.428, 11.913], [9.157, 6.485, 0.301], [6.721, 9.049, 7.155], [6.673, 6.202, 7.851], [5.735, 1.873, 4.83], [1.824, 8.258, 6.326], [10.124, 9.792, 1.099], [4.043, 0.81, 11.984], [3.47, 0.142, 5.264], [9.35, 11.842, 11.617], [9.013, 5.063, 7.169], [8.283, 9.941, 5.026], [11.182, 12.273, 1.656], [5.049, 1.451, 9.415], [8.944, 9.811, 9.754], [3.792, 2.413, 6.855], [5.926, 11.508, 4.118], [4.259, 10.104, 6.379], [0.201, 4.51, 3.405], [7.681, 0.459, 9.345], [9.224, 8.263, 7.226], [0.447, 0.851, 3.887], [10.917, 8.38, 11.669], [3.406, 9.265, 3.769], [12.318, 10.688, 11.373], [6.097, 0.185, 6.851], [8.786, 11.205, 7.299], [1.505, 3.515, 8.35], [9.689, 2.207, 0.347], [10.733, 4.573, 1.339], [11.094, 4.502, 8.689], [7.693, 1.99, 2.269], [11.897, 6.129, 10.896], [2.985, 5.739, 3.501], [1.353, 1.016, 6.681], [9.935, 1.993, 10.045], [5.479, 6.684, 3.31], [4.801, 8.548, 11.607], [1.485, 0.083, 0.323], [7.629, 6.744, 5.304], [3.378, 7.698, 1.531]], "Zr": [[4.257, 4.681, 8.525], [9.153, 2.055, 7.294], [8.501, 0.524, 4.852], [3.149, 12.352, 2.606], [10.31, 2.377, 3.359], [8.27, 11.556, 2.045], [1.557, 10.446, 7.912], [1.485, 0.806, 9.731], [4.133, 8.159, 8.746], [4.399, 6.99, 6.023], [2.521, 2.811, 4.173], [11.662, 3.222, 5.892], [7.865, 5.018, 2.621], [5.109, 2.75, 2.259], [6.337, 11.028, 11.489], [0.185, 3.337, 11.025], [10.815, 10.466, 3.807], [11.729, 8.475, 9.051], [8.247, 8.138, 2.771], [1.519, 6.428, 8.607], [1.686, 8.318, 11.327], [0.762, 9.691, 1.782], [5.758, 9.578, 1.894], [9.024, 6.729, 9.755], [5.944, 6.097, 10.785], [2.551, 3.15, 0.902], [1.739, 5.145, 5.949], [1.008, 5.967, 1.111], [11.082, 11.716, 8.976], [0.649, 7.686, 4.057], [2.846, 5.523, 11.111], [3.134, 10.849, 10.31], [7.601, 3.679, 9.668]]}}, "structure_relaxed_by_dft": {"cubic_cell_side_angstrom": 12.343, "positions_angstrom": {"Si": [[11.798, 1.953, 8.224], [10.215, 7.941, 4.717], [5.73, 0.127, 1.55], [9.952, 4.377, 11.033], [3.572, 12.236, 7.974], [11.618, 0.793, 11.581], [5.948, 8.886, 4.596], [6.606, 6.929, 0.885], [3.044, 2.894, 10.342], [6.662, 8.419, 9.619]], "Ti": [[3.459, 10.348, 0.865], [7.876, 8.738, 11.9], [7.531, 4.166, 0.141], [11.474, 9.605, 6.424], [11.098, 0.134, 5.892], [4.593, 5.336, 1.095], [11.037, 7.292, 2.115], [5.629, 10.808, 8.948], [7.823, 3.672, 4.888], [0.061, 2.355, 1.588], [6.422, 3.137, 7.164], [11.528, 6.651, 6.675], [1.234, 10.672, 4.851], [5.107, 3.391, 11.703], [5.116, 4.576, 5.143], [10.115, 5.327, 4.629], [7.051, 1.39, 11.814], [9.2, 6.472, 0.224], [6.722, 9.261, 7.132], [6.544, 6.215, 7.715], [5.447, 1.916, 4.983], [1.74, 8.242, 6.43], [10.044, 9.714, 1.155], [4.032, 0.897, 12.022], [3.391, 0.092, 5.31], [9.407, 11.714, 11.556], [8.843, 4.997, 7.147], [8.287, 9.983, 4.816], [11.203, 12.262, 1.634], [5.173, 1.361, 9.473], [8.821, 9.809, 9.529], [3.603, 2.304, 7.053], [5.777, 11.504, 4.123], [4.161, 10.062, 6.471], [0.159, 4.658, 3.431], [7.785, 0.395, 9.208], [9.11, 8.115, 7.104], [0.539, 0.84, 3.923], [10.88, 8.479, 11.617], [3.474, 9.371, 3.773], [0.042, 10.734, 11.292], [6.041, 0.051, 6.856], [8.918, 11.113, 7.106], [1.462, 3.58, 8.382], [9.703, 2.188, 0.347], [10.802, 4.574, 1.237], [11.08, 4.489, 8.634], [7.719, 2.008, 2.201], [11.855, 6.118, 10.951], [3.016, 5.769, 3.479], [1.256, 0.716, 6.73], [9.961, 1.934, 10.003], [5.58, 6.654, 3.29], [4.839, 8.5, 11.636], [1.52, 0.105, 0.336], [7.514, 6.677, 5.235], [3.336, 7.741, 1.584]], "Zr": [[4.229, 4.667, 8.402], [9.204, 2.091, 7.175], [8.28, 0.599, 4.85], [3.15, 0.261, 2.581], [10.268, 2.353, 3.376], [8.255, 11.57, 2.029], [1.533, 10.312, 8.12], [1.487, 0.809, 9.751], [4.04, 8.068, 8.756], [4.288, 7.12, 5.886], [2.493, 2.913, 4.309], [11.813, 3.16, 5.843], [7.996, 5.005, 2.556], [5.172, 2.876, 2.377], [6.36, 11.051, 11.566], [0.203, 3.345, 11.089], [10.875, 10.418, 3.763], [11.481, 8.446, 8.959], [8.285, 8.025, 2.749], [1.427, 6.443, 8.698], [1.664, 8.335, 11.389], [0.775, 9.716, 1.75], [5.87, 9.56, 1.9], [8.985, 6.693, 9.696], [6.0, 6.012, 10.672], [2.547, 3.183, 0.987], [1.711, 5.266, 5.99], [1.058, 5.938, 1.088], [11.075, 11.706, 8.852], [0.712, 7.766, 4.066], [2.926, 5.557, 11.08], [3.19, 10.839, 10.492], [7.615, 3.554, 9.622]]}}, "run_times": ["tight r²SCAN relaxation in our DFT code, 6 runs (100 atoms): 31 to 69 s each on 16 vCPUs (AMD EPYC, Intel Xeon).", "r²SCAN relaxations in our DFT code at a strain of each sign, 23 runs (100 atoms): 60 to 213 s each on 16 vCPUs (AMD EPYC, Intel Xeon)."]}